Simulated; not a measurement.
{"formula": "ZrAsSe", "space_group": "P4/nmm", "property": "band gap", "method": {"name": "HSE06, without phonons or spin–orbit coupling", "program": "dft", "known_error": "In our tests HSE06 closed several narrow gaps, of up to 0.3 eV, and an optical one of 0.75 eV. A zero can also be false where the real crystal has a lower symmetry."}, "notes": ["The calculation keeps the crystal's symmetry, so it could miss a gap that needs orbitals or charges to order, or atoms to pair."], "caution": "The crystal's structure or ground state is in some doubt; see the notes after the results.", "structure": {"origin_choice": 2, "cell": {"a": 3.85, "c": 8.039}, "sites": [["Zr", "2c", 0.25, 0.25, 0.2567], ["As", "2a", 0.75, 0.25, 0], ["Se", "2c", 0.25, 0.25, 0.6249]], "relaxed_in": "r²SCAN", "starting_structure": "a calculated one from the Alexandria database"}, "values": {"band_gap_eV": 0.0}, "ground_state": {"method": "r²SCAN", "program": "dft", "energy_above_hull_meV_per_atom": 89, "band_gap_eV": 0.0, "magnetic_order": "none"}, "notes_on_the_results": {"notes": ["The remaining notes are on the crystal's structure and ground state.", "The crystal lies 89 meV per atom above another structure of this formula, one from Alexandria in space group Immm."]}, "run_times": {"this_property": ["HSE06 single point with band energies (6 atoms, 128 k-points, bands at 3 k-points): 23 s on 16 vCPUs (Intel Xeon)."]}}